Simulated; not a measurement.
{"formula": "CaYRhPd", "space_group": "F-43m", "property": "relaxed structure and formation energy", "method": {"name": "r²SCAN", "program": "dft", "known_error": "On alloys and other crystals with few anions or none in our tests, it missed measured formation enthalpies by 0.05 eV per atom and volumes by 1.5% on average. Its competing phases and elements may have used any of our builds. Put on one zero, their energies agreed within 0.13 meV per atom in nine of ten, but about one magnetic run in fifty ended in another state."}, "notes": ["A learned potential took the relaxation's first steps, and DFT finished it. No distortion of lower symmetry was looked for, except any that an order of spins or orbitals brings, so the crystal may be unstable against one.", "The hull is built from a list of measured and predicted phases of these elements, in the same method. Most of those were relaxed by a learned potential and then loosely by DFT, which in a few left the potential's cell as it was.", "In our tests the cohesive energies of 22 transition metals missed by 0.4 eV per atom on average, and a compound carries its elements' errors in proportion.", "The states at the Fermi level are averaged over about 0.1 eV.", "Our list of phases has no other structure of this formula, so none was compared."], "structure": {"cell": {"a": 6.889}, "sites": [["Ca", "4a", 0, 0, 0], ["Y", "4b", 0.5, 0.5, 0.5], ["Rh", "4c", 0.25, 0.25, 0.25], ["Pd", "4d", 0.75, 0.75, 0.75]], "relaxed_in": "r²SCAN", "before_relaxation": {"source": "a calculated one from the Alexandria database", "space_group": "F-43m", "cell": {"a": 6.941}, "sites": [["Ca", "4a", 0, 0, 0], ["Y", "4b", 0.5, 0.5, 0.5], ["Rh", "4c", 0.25, 0.25, 0.25], ["Pd", "4d", 0.75, 0.75, 0.75]]}}, "values": {"formation_energy_eV_per_atom": -0.697, "energy_above_hull_meV_per_atom": 75, "cohesive_energy_eV_per_atom": 4.63, "band_gap_eV": 0.0, "states_at_fermi_level_per_eV_per_atom": 0.32, "unenhanced_sommerfeld_coefficient_mJ_per_K2_per_mol_of_atoms": 0.76, "density_g_per_cm3": 6.87, "volume_Å3_per_atom": 20.43, "magnetic_order": "none", "dimensions_of_bonding": 3, "is_polar": false, "nearest_neighbours_Å": {"Ca–Pd": 2.98, "Ca–Rh": 2.98, "Y–Rh": 2.98}, "neighbours": {"Ca": "4 Rh at 2.98 Å, 4 Pd at 2.98 Å and 6 Y at 3.44 Å", "Y": "4 Rh at 2.98 Å, 4 Pd at 2.98 Å and 6 Ca at 3.44 Å", "Rh": "4 Ca at 2.98 Å, 4 Y at 2.98 Å and 6 Pd at 3.44 Å", "Pd": "4 Ca at 2.98 Å, 4 Y at 2.98 Å and 6 Rh at 3.44 Å"}, "lowest_mixture_of_other_formulas": [{"formula": "CaPd", "space_group": "Cmcm", "share_of_atoms": 0.5, "formation_energy_eV_per_atom": -0.67, "structure_is_by_analogy": true}, {"formula": "YRh", "space_group": "Pm-3m", "share_of_atoms": 0.5, "formation_energy_eV_per_atom": -0.874, "structure_is_from": "the Materials Project"}], "energy_above_that_mixture_meV_per_atom": 75}, "notes_on_the_results": {"notes": ["The formation energy is relative to fcc Ca, hcp Y (ferromagnetic in r²SCAN, unlike the real metal; the moments lower that metal by about 40 meV per Y atom), fcc Rh and fcc Pd (ferromagnetic in r²SCAN, unlike the real metal; the moments lower that metal by about 10 meV per Pd atom).", "No lower state came from starting with parallel or opposed spins."]}, "run_times": {"relaxation_and_ground_state": ["The learned potential PET-MAD, first guess at the structure, which DFT may not use (4 atoms): 19 s on 4 vCPUs (AMD EPYC).", "r²SCAN single point, 9 runs: from 8 s (4 atoms, 7×7×7 k-mesh, light settings) to 40 s (8 atoms, 216 k-points, spin-polarised, light settings) on 4 vCPUs (Intel Xeon), summing to 2.5 min.", "r²SCAN relaxation, 2 runs (4 atoms, 4 steps): 13 s (8×8×8 k-mesh) and 37 s (14×14×14 k-mesh) on 4 vCPUs (Intel Xeon).", "r²SCAN single point with band energies (4 atoms, 8×8×8 k-mesh, bands at 108 k-points): 15 s on 4 vCPUs (Intel Xeon).", "Together these used 16 vCPU-minutes."]}}